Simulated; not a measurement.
{"material": "amorphous Ag₅Se₉₅", "nominal_atomic_percent": {"Ag": 5.0, "Se": 95.0}, "how_its_cells_were_made": "The learned potential PET-MAD-S 1.6 cooled 6 melts of about 99 atoms (starting temperature 700 K) at 5.1 to 5.6 K/ps, under 1 GPa and with its pressure corrected to DFT's, to 45% of their starting temperature, and then to 300 K in a few ps. VASP, in r²SCAN+rVV10 without spin, then relaxed each glass's atoms and volume at 0 K. The melts were cooled under a load, which was chosen to bring six trial glasses near their measured densities. So fast a quench leaves more disorder than a real glass has, and the composition may really crystallise or unmix.", "cell": "Number 5 of 6. One cell's values scatter about the glass's.", "atoms_in_the_cell": {"Ag": 4, "Se": 94}, "structure": {"method": "A learned potential's quench, last relaxed in r²SCAN+rVV10 by our DFT code.", "cubic_cell_side_angstrom": 14.401, "positions_angstrom": {"Ag": [[3.22, 2.19, 2.34], [2.38, 12.74, 4.16], [13.66, 6.96, 9.45], [2.01, 7.95, 10.28]], "Se": [[4.82, 2.16, 12.29], [3.33, 5.87, 4.3], [11.66, 12.89, 9.95], [0.22, 9.11, 6.57], [7.09, 10.47, 9.45], [1.95, 4.61, 7.33], [8.83, 12.24, 3.47], [0.12, 11.37, 3.59], [4.19, 6.22, 13.64], [0.21, 7.08, 11.93], [10.55, 4.38, 7.85], [0.62, 1.98, 3.55], [4.47, 0.4, 7.19], [2.63, 4.71, 10.51], [11.57, 2.63, 12.06], [0.53, 11.61, 8.82], [13.76, 5.33, 0.09], [11.94, 4.73, 3.29], [11.9, 11.45, 5.54], [4.62, 14.23, 12.26], [10.0, 8.78, 2.36], [4.92, 0.53, 4.81], [6.74, 1.44, 0.63], [13.9, 13.73, 5.87], [9.92, 12.22, 6.66], [6.5, 3.54, 7.32], [2.14, 9.7, 13.51], [7.26, 0.45, 5.53], [9.08, 0.52, 9.39], [3.32, 10.21, 10.03], [3.47, 2.56, 10.31], [13.7, 4.39, 9.95], [12.07, 5.62, 6.55], [8.5, 8.56, 12.84], [6.92, 5.84, 7.56], [2.54, 11.66, 6.6], [6.51, 2.94, 9.6], [8.46, 6.94, 11.16], [4.47, 9.56, 5.1], [14.38, 3.45, 7.95], [5.47, 9.43, 10.78], [1.67, 13.71, 9.29], [14.08, 14.39, 12.39], [13.43, 7.85, 3.1], [12.65, 3.63, 1.34], [8.15, 13.66, 11.12], [9.61, 5.17, 3.37], [1.51, 13.52, 1.49], [10.21, 11.39, 8.81], [8.12, 8.84, 8.04], [5.53, 9.6, 0.33], [4.36, 3.63, 4.25], [0.58, 1.84, 13.49], [3.0, 4.68, 0.56], [1.45, 7.49, 7.69], [3.84, 10.65, 1.6], [14.04, 0.25, 2.3], [2.6, 11.39, 11.98], [11.8, 2.15, 5.32], [10.68, 6.18, 10.89], [5.64, 7.31, 0.78], [14.39, 0.61, 10.13], [4.35, 6.38, 10.16], [11.22, 4.86, 12.77], [4.79, 11.4, 3.63], [1.18, 5.85, 1.51], [12.47, 0.64, 7.08], [2.5, 0.91, 0.12], [5.89, 13.45, 10.44], [8.58, 0.22, 3.68], [11.18, 7.78, 6.37], [11.24, 11.01, 13.3], [6.43, 8.34, 4.63], [12.08, 8.67, 1.32], [5.2, 0.25, 1.91], [0.88, 9.26, 2.92], [4.55, 12.47, 7.44], [10.99, 0.27, 0.46], [14.31, 9.06, 13.18], [1.32, 4.97, 5.0], [7.96, 9.66, 5.84], [12.6, 8.9, 7.87], [9.75, 2.84, 6.17], [8.79, 2.75, 10.1], [4.77, 6.73, 7.84], [9.45, 10.53, 11.87], [1.51, 0.74, 5.4], [10.12, 12.5, 0.39], [9.84, 1.48, 13.17], [6.38, 3.72, 1.1], [11.14, 11.99, 3.28], [9.11, 6.71, 1.68], [13.4, 11.46, 10.63], [6.55, 3.95, 3.43]]}}, "density": {"method": "The volume that VASP's r²SCAN+rVV10 gave after the learned potential's quench.", "known_error": "It was about 4% under the measured density in 32 chalcogenide glasses and films.", "g_per_cm3": 4.37}, "thermal_conductivity": {"method": "Calculated by the harmonic theory of Allen and Feldman, in r²SCAN+rVV10 without spin, by our plane-wave PAW DFT code. That relaxed the cell's atoms again at its volume, to 0.003 eV/Å, and found its force constants by perturbation theory, at 420 eV and Γ. They were interpolated to 4×4×4 wavevectors. The long-ranged forces of the Born charges are left out in this cell, where the filled and empty levels at that k-point, which may be a defect's, lie within 0.5 eV, and the levels there are smeared by 0.05 eV. A mode's diffusivity sums its couplings to the others by the heat flux, and we gave that sum's delta function a Gaussian's standard deviation of 0.34 meV, which is four spacings of the lower half of the modes. The modes have Bose–Einstein statistics, and the structure is frozen at every temperature. Anharmonicity, the long free paths of sound waves, any electrons' heat and a film's interfaces are left out.", "known_error": "It usually reads low, and it failed its check on changes. For about 35 chalcogenide glasses and films at room temperature, it gave a median of about 0.75 of the measured value, and 0.6 to 1.15 for eight in ten. Most bulk selenides read about 0.7, as did Ge₂Sb₂Te₅, the best-measured film, while one laboratory's films and two Te-rich glasses mostly read high. It followed the changes among bulk Ge–Ga–Se glasses, but among like tellurides it did worse than assuming none. Other temperatures are unchecked, and many such glasses soften or crystallise below 600 K.", "at_300_k_w_per_m_k": 0.139, "along_x_y_and_z_at_300_k_w_per_m_k": [0.132, 0.141, 0.143], "by_temperature_w_per_m_k": {"100 K": 0.127, "150 K": 0.134, "200 K": 0.136, "250 K": 0.138, "300 K": 0.139, "400 K": 0.14, "500 K": 0.14, "600 K": 0.14}}, "run_times": ["r²SCAN+rVV10 relaxation, perturbation theory and Allen–Feldman sums in our DFT code (98 atoms): 3,314 s on 16 vCPUs (AMD EPYC)."]}